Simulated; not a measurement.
{"formula": "SnO2", "space_group": "P4_2/mnm", "property": "a dopant's or impurity's charge states, levels and formation energy", "of": {"defect": "Mo on Sn's site"}, "series": ["Guests on Sn's site in SnO2 (P4_2/mnm)", "Mo on Sn's site in different crystals"], "results": {"r²SCAN": {"method": {"name": "r²SCAN supercell at one k-point, searched from several starting structures in PBEsol, corrected for its size, and set against HSE06's band edges, with the energies of the states that are stable or nearly so from a larger supercell of 144 atoms", "program": "VASP 6.6.1 for the supercells and the alignment of the band edges, and our DFT code for the host's permittivities, gap in HSE06 and competing phases, with our own scripts for the search, the relaxations and the size correction", "known_error": "As it's run here, against 33 measured levels of 4d and 5d metals on a site (21 in Si or Ge), this method was 0.18 eV off on average, or 14% of the gap (35% at worst), and mostly too high, where guessing mid-gap is 26% off. Any that it didn't find in the gap (5) count as at its edge. That passed our mark. The tests of the method as it's run here weren't blind: the calculation, and our rules for which values count, were refined after results on those cases had been seen, though nothing was fitted to them. Formation energies were checked only for 8 interstitial 3d metals in Si, and were 0.43 eV (16%) from measured ones on average, and mostly too low.", "formation_energies": "They are VASP's, all raised by 0.04 eV, which is our DFT code's difference from it on single points at a charge of +2, each with its own elements. That is because VASP's PAW files here are lighter."}, "values": {"host_band_gap_in_HSE06_eV": 2.85, "stable_charges": [2, 1, 0], "further_charges_may_be_stable": true, "transition_levels": [{"charges": "+2/+1", "above_valence_band_eV": 1.45, "below_conduction_band_eV": 1.4}, {"charges": "+1/0", "above_valence_band_eV": null, "below_conduction_band_eV": null}], "formation_energy_with_fermi_level_at_valence_band_top_eV": {"+2": -3.79, "+1": -2.33, "0": null}, "formation_energy_with_fermi_level_in_mid_gap_eV": -0.93, "growth_for_these_energies": {"favours_the_defect": "most", "chemical_potentials_from_elements_at_0_K_eV": {"Mo": -0.73, "Sn": 0.0}, "in_equilibrium_with": ["solid MoO₂ from the Materials Project"]}, "unpaired_electrons": {"+2": 0, "+1": 1}, "capture_of_a_carrier": {"charge_before": 1, "captures": "hole", "zero_phonon_line_eV": 1.45, "relaxation_energy_eV": 0.77, "mean_phonon_energy_meV": 75, "huang_rhys_factor": 10.2, "classical_barrier_to_nonradiative_capture_eV": 0.15, "emission_peak_if_radiative_eV": 0.68, "emission_width_at_300_K_eV": 0.6}}, "bader_charges": {"method": "Bader's partition of r²SCAN's density in our DFT code, on VASP's structures and spins, in units of e. They are usually much smaller than formal charges.", "by_the_cell's_charge": {"+2": {"guest": 2.94, "atom_that_it_replaces": 2.63, "nearest_neighbours": [{"element": "O", "count": 6, "mean_charge": -1.18, "in_the_perfect_crystal": -1.31}]}, "+1": {"guest": 2.68, "atom_that_it_replaces": 2.63, "nearest_neighbours": [{"element": "O", "count": 6, "mean_charge": -1.22, "in_the_perfect_crystal": -1.31}]}}}, "second_code": {"method": "Our DFT code repeated the stable states in r²SCAN as single points on VASP's structures and spins, with its own PAW files and its own energies of the elements. It then searched each for a lower electronic state, with the spin free and the atoms held. The structures, the band edges, any change in a larger supercell and any hydrogen-like estimate are taken from the first calculation, so those aren't checked.", "levels_above_valence_band": {"(+2/+1)": {"VASP_eV": 1.45, "dft_eV": 1.46, "difference_as_percent_of_the_gap": 0.2}}, "formation_energy_from_the_elements_in_mid_gap": {"VASP_eV": -1.7, "dft_eV": -1.66, "difference_as_percent": 2.2}, "search_by_charge": {"+2": "It found no state more than 0.05 eV lower.", "+1": "It found no state more than 0.05 eV lower."}}, "g0w0": {"method": "Our DFT code ran G₀W₀ from r²SCAN, without spin–orbit coupling, on the host's own cell, with a k-mesh of 5×3×3, and on the defect's closed shells, with the supercell's 72 sites and one k-point. A closed shell's quasiparticle gives the level with the atoms held, and our own code corrects that for the cell's size, taking its charge as a point. VASP's energy of the relaxation that follows is added where an electron leaves, and subtracted where one arrives. A level that takes several electrons at once is the mean of its steps. These levels weren't converged in the cell's size or checked against measurements, and a d or f level can depend strongly on the functional from which G₀W₀ starts.", "host's_gap_eV": 3.28, "levels": {"(+2/+1)": {"r²SCAN's_level_as_percent_of_HSE06's_gap": 51, "G₀W₀'s_level_above_its_valence_band_eV": 1.38, "as_percent_of_its_gap": 42, "steps": [{"from_charge": 2, "to_charge": 1, "G₀W₀'s_level_with_the_atoms_held_eV": 2.21, "r²SCAN's_relaxation_energy_eV": 0.72, "change_in_a_larger_supercell_eV": -0.11}]}}}}, "HSE06": {"method": {"name": "HSE06 supercell at one k-point, with the atoms relaxed from where r²SCAN left them after a search in PBEsol, and corrected for its size, with r²SCAN's changes of energy in a larger supercell of 144 atoms", "program": "Our DFT code, after the semilocal runs in VASP 6.6.1, with our own scripts for the search, the relaxations and the size correction", "known_error": "As it's run here, against 33 measured levels of 4d and 5d metals on a site (21 in Si or Ge), this method was 0.12 eV off on average, or 10% of the gap (32% at worst), and mostly too high, where guessing mid-gap is 26% off. Any that it didn't find in the gap (6) count as at its edge. That passed our mark. The tests of the method as it's run here weren't blind: the calculation, and our rules for which values count, were refined after results on those cases had been seen, though nothing was fitted to them."}, "values": {"host_band_gap_eV": 2.86, "stable_charges": [2, 1, 0], "further_charges_may_be_stable": true, "transition_levels": [{"charges": "+2/+1", "above_valence_band_eV": 1.16, "below_conduction_band_eV": 1.7}, {"charges": "+1/0", "above_valence_band_eV": 2.69, "below_conduction_band_eV": 0.17}], "capture_of_a_carrier": {"charge_before": 2, "captures": "electron", "zero_phonon_line_eV": 1.7, "relaxation_energy_eV": 0.82, "mean_phonon_energy_meV": 81, "huang_rhys_factor": 10.1, "classical_barrier_to_nonradiative_capture_eV": 0.24, "emission_peak_if_radiative_eV": 0.88, "emission_width_at_300_K_eV": 0.63}}}, "DD-RSH-CAM": {"method": {"name": "DD-RSH-CAM supercell at one k-point, with the atoms relaxed from where r²SCAN left them after a search in PBEsol, and corrected for its size, with r²SCAN's changes of energy in a larger supercell of 144 atoms", "program": "Our DFT code, after the semilocal runs in VASP 6.6.1, with our own scripts for the search, the relaxations and the size correction", "known_error": "As it's run here, against 31 measured levels of 4d and 5d metals on a site (21 in Si or Ge), this method was 0.17 eV off on average, or 13% of the gap (32% at worst), and mostly too high, where guessing mid-gap is 25% off. Any that it didn't find in the gap (6) count as at its edge. That passed our mark. It gave no value for 2 more. The tests of the method as it's run here weren't blind: the calculation, and our rules for which values count, were refined after results on those cases had been seen, though nothing was fitted to them."}, "values": {"host_band_gap_eV": 4.14, "stable_charges": [2, 1, 0], "further_charges_may_be_stable": true, "transition_levels": [{"charges": "+2/+1", "above_valence_band_eV": 1.81, "below_conduction_band_eV": 2.33}, {"charges": "+1/0", "above_valence_band_eV": 3.31, "below_conduction_band_eV": 0.83}], "capture_of_a_carrier": {"charge_before": 2, "captures": "electron", "zero_phonon_line_eV": 2.33, "relaxation_energy_eV": 0.9, "mean_phonon_energy_meV": 84, "huang_rhys_factor": 10.8, "classical_barrier_to_nonradiative_capture_eV": 0.57, "emission_peak_if_radiative_eV": 1.43, "emission_width_at_300_K_eV": 0.67}}}}, "agreement": "The functionals r²SCAN, HSE06 and DD-RSH-CAM agree that this defect can turn positive (a donor level), and that it is stable at a charge of +2, +1 and 0. A level counts here however deep it is, and needn't dope the crystal. Further charges may be stable in each. Of the levels that can be compared, (+1/0) differs most: HSE06 and DD-RSH-CAM put it 94% and 80% of the way up their gaps, and differ by 14% of the gap. Levels that aren't settled in r²SCAN are left out of this comparison, and may differ more. These results aren't independent: the hybrids start from r²SCAN's structures and spins, or from each other's, and try no other charge, and r²SCAN takes HSE06's band edges.", "formation_energy_from_the_elements_in_mid_gap": {"about": "The guest comes from its element at 0 K, and any atom that it replaces returns to its own, so no compound limits their chemical potentials. The Fermi level is in the middle of HSE06's gap, and each method has its own lowest charge there. The elements have r²SCAN's structures and magnetic orders in each method, but for weak moments and moves worth under 0.05 eV, and any change that r²SCAN found in a larger supercell is added in each. Unless it's noted otherwise, the r²SCAN and rev-vdW-DF2 values are VASP's, shifted by our DFT code's difference from it on single points in r²SCAN. The HSE06 value comes from the same code and supercells as its levels, with no dispersion forces. The rev-vdW-DF2 value comes from single points in VASP on r²SCAN's structures and spins, at each charge within 0.5 eV of the lowest in r²SCAN. HSE06's and rev-vdW-DF2's formation energies haven't been checked against measurements. The charge in mid-gap is +2 in r²SCAN, +1 in HSE06, +2 in rev-vdW-DF2. HSE06's value rests on elemental Mo, and a hybrid is poorly suited to a metal with partly filled d bands.", "r²SCAN": {"program": "VASP, shifted towards our DFT code", "charge": 2, "energy_eV": -1.66}, "HSE06": {"program": "our DFT code", "charge": 1, "energy_eV": -1.54, "by_charge_with_fermi_level_at_valence_band_top_eV": {"+2": -4.13, "+1": -2.97, "0": -0.28}}, "rev-vdW-DF2": {"program": "VASP, shifted towards our DFT code", "charge": 2, "energy_eV": -2.01}, "agreement": {"on_the_sign": "they agree", "spread_eV": 0.47, "spread_as_percent_of_the_mean_size": 27}}, "explaining_quantities": {"about": "These are for the first supercell, and the charges that came out stable, except those whose energy is only an estimate. Each functional relaxes from the last one's structure, and stops once it's predicted to gain under 8 meV more (16 in r²SCAN, after its first step), so distances may be a few hundredths of an Å off its own minimum, or still the last one's. One k-point can split bonds that should be equal, by as much as 6% for a soft centre in a narrow gap, and so a splitting of that size doesn't show a real distortion. A guest's move off its site may be false too. Orbitals are Kohn–Sham ones at the supercell's one k-point, which misses the band edges, and count from that functional's own valence-band top with no correction for the cell's charge, so they aren't transition levels. The nearest atoms needn't all be bonded.", "host_band_edges_on_r²SCAN's_structure_with_the_mean_potentials_aligned": {"r²SCAN": {"valence_band_top_eV": 0.0, "conduction_band_bottom_eV": 1.8}, "HSE06": {"valence_band_top_eV": -0.92, "conduction_band_bottom_eV": 1.93}}, "host_static_permittivity_in_r²SCAN_principal_values": [9.6, 12.0, 12.0], "r²SCAN": {"moments_and_shares": "within VASP's atomic spheres", "nearest_atoms_of_the_replaced_atom_Å": {"O": [2.06, 2.06, 2.07, 2.07, 2.07, 2.07]}, "by_charge": {"+2": {"no_atom_moved_in_this_functional": true, "nearest_atoms_Å": {"O": [1.91, 1.91, 1.92, 1.92, 1.95, 1.96]}, "guest_off_its_site_Å": 0.0, "largest_move_of_a_host_atom_Å": 0.17, "the_cell's_moment_μB": 0, "highest_filled_orbital": {"eV": -0.21, "percent_on_the_guest": 0}, "lowest_empty_orbital": {"eV": 1.3, "percent_on_the_guest": 69}}, "+1": {"nearest_atoms_Å": {"O": [1.96, 1.96, 1.99, 1.99, 1.99, 1.99]}, "guest_off_its_site_Å": 0.0, "largest_move_of_a_host_atom_Å": 0.1, "the_cell's_moment_μB": 1, "moment_on_the_guest_μB": 0.89, "highest_filled_orbital": {"eV": 0.87, "percent_on_the_guest": 72}, "lowest_empty_orbital": {"eV": 2.23, "percent_on_the_guest": 70}}}}, "HSE06": {"moments_and_shares": "Hirshfeld's and Voronoi's, in our DFT code", "nearest_atoms_of_the_replaced_atom_Å": {"O": [2.06, 2.06, 2.06, 2.06, 2.06, 2.06]}, "by_charge": {"+2": {"nearest_atoms_Å": {"O": [1.9, 1.9, 1.91, 1.91, 1.94, 1.95]}, "guest_off_its_site_Å": 0.0, "largest_move_of_a_host_atom_Å": 0.17, "the_cell's_moment_μB": 0, "highest_filled_orbital": {"eV": -0.19, "percent_on_the_guest": 0}, "lowest_empty_orbital": {"eV": 2.55, "percent_on_the_guest": 56}}, "+1": {"nearest_atoms_Å": {"O": [1.95, 1.95, 1.98, 1.98, 1.98, 1.98]}, "guest_off_its_site_Å": 0.0, "largest_move_of_a_host_atom_Å": 0.12, "the_cell's_moment_μB": 1, "moment_on_the_guest_μB": 0.83, "highest_filled_orbital": {"eV": 0.88, "percent_on_the_guest": 58}, "lowest_empty_orbital": {"eV": 3.6, "percent_on_the_guest": 59}}, "0": {"nearest_atoms_Å": {"O": [2.01, 2.01, 2.04, 2.04, 2.05, 2.05]}, "guest_off_its_site_Å": 0.0, "largest_move_of_a_host_atom_Å": 0.06, "the_cell's_moment_μB": 2, "moment_on_the_guest_μB": 1.62, "highest_filled_orbital": {"eV": 2.16, "percent_on_the_guest": 59}, "lowest_empty_orbital": {"eV": 3.95, "percent_on_the_guest": 0}}}}, "DD-RSH-CAM": {"moments_and_shares": "Hirshfeld's and Voronoi's, in our DFT code", "nearest_atoms_of_the_replaced_atom_Å": {"O": [2.06, 2.06, 2.06, 2.06, 2.07, 2.07]}, "by_charge": {"+2": {"nearest_atoms_Å": {"O": [1.89, 1.89, 1.9, 1.9, 1.94, 1.94]}, "guest_off_its_site_Å": 0.0, "largest_move_of_a_host_atom_Å": 0.18, "the_cell's_moment_μB": 0, "highest_filled_orbital": {"eV": -0.18, "percent_on_the_guest": 0}, "lowest_empty_orbital": {"eV": 3.95, "percent_on_the_guest": 56}}, "+1": {"nearest_atoms_Å": {"O": [1.94, 1.94, 1.98, 1.98, 1.98, 1.98]}, "guest_off_its_site_Å": 0.0, "largest_move_of_a_host_atom_Å": 0.12, "the_cell's_moment_μB": 1, "moment_on_the_guest_μB": 0.85, "highest_filled_orbital": {"eV": 0.81, "percent_on_the_guest": 55}, "lowest_empty_orbital": {"eV": 5.02, "percent_on_the_guest": 60}}, "0": {"nearest_atoms_Å": {"O": [2.01, 2.01, 2.04, 2.04, 2.05, 2.05]}, "guest_off_its_site_Å": 0.0, "largest_move_of_a_host_atom_Å": 0.06, "the_cell's_moment_μB": 2, "moment_on_the_guest_μB": 1.66, "highest_filled_orbital": {"eV": 2.01, "percent_on_the_guest": 57}, "lowest_empty_orbital": {"eV": 5.3, "percent_on_the_guest": 0}}}}}, "structure": {"host": {"relaxed_in": "r²SCAN", "relaxed_by": "our DFT code", "cell": {"a": 4.759, "c": 3.201}, "sites": [["Sn", "2a", 0, 0, 0], ["O", "4f", 0.3059, 0.3059, 0]], "starting_structure": "a measured one from the Crystallography Open Database"}, "defect_in_r²SCAN": {"supercell_vectors_Å": [[9.519, 0.0, 0.0], [0.0, 9.519, 0.0], [0.0, 0.0, 9.603]], "the_16_nearest_atoms_from_the_guest_by_charge_Å": {"+2": [["O", -0.89, 0.89, 1.44], ["O", 0.89, -0.89, 1.44], ["O", 0.89, -0.89, -1.45], ["O", -0.89, 0.88, -1.45], ["O", 1.38, 1.38, 0.0], ["O", -1.38, -1.38, 0.0], ["Sn", 0.0, 0.0, 3.21], ["Sn", 0.0, 0.0, -3.21], ["O", -1.47, 3.31, 0.0], ["O", -3.31, 1.47, 0.0], ["O", 1.47, -3.31, 0.0], ["O", 3.31, -1.47, 0.0], ["Sn", 2.39, 2.39, 1.6], ["Sn", -2.39, -2.39, 1.6], ["Sn", 2.39, 2.39, -1.61], ["Sn", -2.39, -2.39, -1.61]], "+1": [["O", 1.38, 1.38, 0.0], ["O", -1.39, -1.39, 0.0], ["O", -0.9, 0.9, 1.53], ["O", 0.9, -0.9, 1.53], ["O", 0.9, -0.9, -1.53], ["O", -0.9, 0.9, -1.53], ["Sn", 0.0, 0.0, 3.21], ["Sn", 0.0, 0.0, -3.21], ["O", -1.46, 3.31, 0.0], ["O", 1.46, -3.31, 0.0], ["O", -3.31, 1.46, 0.0], ["O", 3.31, -1.46, 0.0], ["Sn", -2.39, 2.38, 1.59], ["Sn", 2.38, -2.39, -1.59], ["Sn", -2.39, 2.38, -1.59], ["Sn", 2.39, -2.39, 1.59]]}}}, "notes": {"on all the methods": ["Charges from +2 to 0 were calculated, in a supercell of 72 atoms whose images lie 9.5 Å apart. There, at one mean-value k-point, away from Γ, VASP relaxed 19 defect structures with PBEsol, and then, with r²SCAN, the best at each charge that the defect held. A relaxation stops, often at its first step in the second functional, once it is predicted to gain under 4 meV more in the first or 8 meV in the second (16 after its first step), and that gain is counted. One that runs out of steps may have up to 50 meV left. The size correction (after Kumagai and Oba) uses a static permittivity of 9.6 to 12.0 by axis. Of the structures in PBEsol, 8 began from random distortions, at charges of +2 and +1. Where PBEsol left other forms near the best there, the lowest few were relaxed in r²SCAN too. That stage found no clearly lower state that is counted.", "Only the nearest neighbours are listed, so longer bonds may be left out.", "Every value leaves out spin–orbit coupling, which in r²SCAN hardly changes the host's gap.", "The host was relaxed with its symmetry kept. On a coarser k-mesh that both codes took, VASP's gap with the supercell's PAW files differs from our DFT code's in HSE06 by −0.016 eV (−0.5%), and in DD-RSH-CAM by −0.038 eV (−0.9%).", "DD-RSH-CAM's share of exact exchange comes from the electronic permittivity in r²SCAN, and wasn't made self-consistent. Fitted to the screening in the random-phase approximation on r²SCAN's bands, its inverse range is 1.46 Å⁻¹.", "The search can still miss a lower structure. In 91 settled defects of a random sample, twelve further random starting structures at each charge that they held lowered the least energy at some Fermi level by over 0.1 eV in 11, in r²SCAN's first supercell. The median of those falls was 0.4 eV (17% of the gap), and the largest 1.9 eV. Counting unstable charges too, 27 of 424 states fell by over 0.1 eV. This record's values include no such further random structures.", "To scale any error here, 0.1 eV is 3.5% of this crystal's gap in HSE06. The tests and other runs of ours that the methods' notes cite mostly used earlier builds of the programs."], "on r²SCAN": ["Aligned by the mean electrostatic potential, HSE06's valence-band top lies 0.92 eV below r²SCAN's, and its conduction-band bottom 0.13 eV above r²SCAN's, whose gap is 1.80 eV with the supercell's settings. Unless it is said below, a deep level stays put while those edges move, so its depth changes by that edge's shift.", "With r²SCAN, VASP also relaxed the states that are stable or nearly so in a larger supercell, of 144 atoms whose images lie 13.5 Å apart, and corrected them likewise. That changed their energies by +0.13 eV at +2 and +0.02 eV at +1. The results include those changes, while the structures and the relaxation that follows a capture are the first cell's. Any other charge takes the change of the nearest one that was repeated. Counting from the valence-band top, the first cell alone gave (+2/+1) at 1.56 eV; (+1/0) not settled. A still larger cell might move (+2/+1) and the formation energy by up to as much again, either way.", "The level (+1/0) isn't given: a further electron may well be held like the one before it, but this method can't show how deeply. It isn't known whether the defect can turn negative.", "At a charge of +2, it has 6 O at 1.91 to 1.96 Å, where Sn had 6 O at 2.06 Å. At a charge of +1, with one unpaired electron and 83% of the atoms' spin on one Mo, it has 6 O at 1.96 to 1.99 Å, where Sn had 6 O at 2.06 Å.", "At a charge of +1 the defect can capture a hole from the valence-band top, which frees 1.45 eV. The atoms then move, by 1.2 amu^½ Å in mass-weighted distance, and give 0.77 eV to phonons, so the emission peaks at 0.68 eV. Of that relaxation, 0.34 eV is the correction for the cell's size, mostly for the ions' polarisation beyond it. The motion and its forces are only those within the cell. By the forces that set off that motion, the phonons' mean energy is 75 meV, and so the Huang–Rhys factor is 10. That makes the band 0.57 eV wide at half its height in the cold, and 0.60 eV at 300 K. The two states' parabolas cross 0.15 eV up, which is the classical barrier to capture without light. Any error in HSE06's gap passes into these energies. Stiff modes rule the phonons' mean energy, so the Huang–Rhys factor is a lower bound. This isn't the light of a transition within Mo's own d or f shells, which wasn't calculated. The hole is taken from its band's edge, though by this method it first traps itself in this crystal, by 0.19 eV, which would lower the zero-phonon line by as much. In our tests of an earlier version of this method in GaN, emission peaks were 0.15 to 0.9 eV too low, or 4 to 26% of its gap.", "Where Mo has a partly filled d or f shell, its levels are less sure, since r²SCAN misplaces such a shell.", "These further numbers aren't settled. By r²SCAN's own states, at +2, +1 and 0, (+1/0) lies 0.67 eV inside the conduction band.", "These numbers aren't settled, and are only for information. With the Fermi level at the valence-band top, the formation energy came out at 0.49 eV or less at a charge of 0. A bound isn't a run's energy, but that of the next charge with a weakly bound carrier added.", "O₂ is taken as no richer than at 1000 K and 1 bar, and all else is at 0 K. With the Fermi level less than 2.33 eV above the valence-band top its energy is below zero, so it would form until it had pushed the Fermi level back.", "HSE06 often makes so wide a gap too narrow, by a few tenths of an eV or, in the widest, by over 2 eV, so levels may lie further from one edge or both than is given, and one just inside the true gap may be missed. The edges' error also passes into the formation energies of charged states, and of those with a shallow or localised carrier.", "The chemical potentials rest on energies at 0 K in r²SCAN, by our DFT code, of the elements, the host and any competing phases, each relaxed within its symmetry and searched for lower magnetic states in small cells. Those phases were picked from lists of known and predicted crystals by earlier calculations and learned potentials' estimates, so one may have been missed. Unmeasured cells that seem to be only the host with a little of the guest weren't counted.", "The formation energy depends only on the difference between the two chemical potentials, and other pairs may give the same."], "on HSE06": ["Our DFT code then relaxed the perfect cell and four of the defect's structures in HSE06, on the same lattice. The perfect cell's atoms hardly moved. The valence-band top and the gap of 2.86 eV are HSE06's by our DFT code for the crystal's own cell, whose atoms were relaxed likewise, but on a k-mesh and with its symmetry kept. That widened the gap by 0.01 eV.", "At each structure's end our DFT code searched for a lower electronic state, with the net spin free. The atoms were held in that search, so it can miss a state that is lower only once they have moved. For the states that count it found none more than 0.03 eV lower.", "With r²SCAN, VASP also relaxed the states that are stable or nearly so in a larger supercell, of 144 atoms whose images lie 13.5 Å apart, and corrected them likewise. That changed their energies by +0.13 eV at +2 and +0.02 eV at +1. HSE06 wasn't run in that cell, and its energies at those charges are given the same changes. A still larger cell might move a level by up to as much again, either way. Any other charge takes the change of the nearest one that was repeated.", "As the Fermi level rises through the gap, the defect's charge goes from +2 to +1, then 0. (+2/+1) lies 1.16 eV above the valence-band top and 1.70 eV below the conduction-band bottom. (+1/0) lies 2.69 eV above the valence-band top and 0.17 eV below the conduction-band bottom. No negative state was found to be stable in the gap.", "Counting from the valence-band top, the study from r²SCAN's energies, in HSE06's gap of 2.85 eV on r²SCAN's structure, has (+2/+1) at 1.45 eV; (+1/0) not settled.", "At a charge of +2, it has 6 O at 1.90 to 1.95 Å, where Sn had 6 O at 2.06 Å. At a charge of +1, with one unpaired electron and 80% of the atoms' spin on one Mo, it has 6 O at 1.95 to 1.98 Å, where Sn had 6 O at 2.06 Å. At a charge of 0, with two unpaired electrons and 81% of the atoms' spin on one Mo, it has 6 O at 2.01 to 2.05 Å, where Sn had 6 O at 2.06 Å.", "The defect's own relaxation in HSE06 gained 0.01 eV at +2, 0.01 eV at +1 and 0.35 eV at 0.", "At a charge of +2 the defect can capture an electron from the conduction-band bottom, which frees 1.70 eV. The atoms then move, by 1.3 amu^½ Å in mass-weighted distance, and give 0.82 eV to phonons, so the emission peaks at 0.88 eV. Of that relaxation, 0.25 eV is the correction for the cell's size, mostly for the ions' polarisation beyond it. The motion and its forces are only those within the cell. By the forces that set off that motion, the phonons' mean energy is 81 meV, and so the Huang–Rhys factor is 10. That makes the band 0.60 eV wide at half its height in the cold, and 0.63 eV at 300 K. The two states' parabolas cross 0.24 eV up, which is the classical barrier to capture without light. Any error in HSE06's gap passes into these energies. Stiff modes rule the phonons' mean energy, so the Huang–Rhys factor is a lower bound. This isn't the light of a transition within Mo's own d or f shells, which wasn't calculated. This hybrid's light, as it's calculated here, wasn't checked against measurement.", "Where Mo has a partly filled d or f shell, its levels are less sure, since its starting structures and spins come from semilocal functionals, and a hybrid too can misplace such a shell. No run was made at a negative charge, since the search stops where PBEsol shows no level of the defect's own for more electrons, so such a state isn't ruled out.", "HSE06 often makes so wide a gap too narrow, by a few tenths of an eV or, in the widest, by over 2 eV, so levels may lie further from one edge or both than is given, and one just inside the true gap may be missed."], "on DD-RSH-CAM": ["Our DFT code then relaxed the perfect cell and four of the defect's structures in DD-RSH-CAM, on the same lattice. The perfect cell's atoms moved by up to 0.01 Å, which gained 0.02 eV, and the defect's structures were given the same moves beforehand. The valence-band top and the gap of 4.14 eV are DD-RSH-CAM's by our DFT code for the crystal's own cell, whose atoms were relaxed likewise, but on a k-mesh and with its symmetry kept. That widened the gap by 0.02 eV. DD-RSH-CAM's share of exact exchange falls from 100% at short range to 24% at long range, which is the inverse of the crystal's electronic permittivity, and is half way between at 0.3 Å.", "At each structure's end our DFT code searched for a lower electronic state, with the net spin free. The atoms were held in that search, so it can miss a state that is lower only once they have moved. For the states that count it found none more than 0.03 eV lower.", "With r²SCAN, VASP also relaxed the states that are stable or nearly so in a larger supercell, of 144 atoms whose images lie 13.5 Å apart, and corrected them likewise. That changed their energies by +0.13 eV at +2 and +0.02 eV at +1. DD-RSH-CAM wasn't run in that cell, and its energies at those charges are given the same changes. A still larger cell might move a level by up to as much again, either way. Any other charge takes the change of the nearest one that was repeated.", "As the Fermi level rises through the gap, the defect's charge goes from +2 to +1, then 0. (+2/+1) lies 1.81 eV above the valence-band top and 2.33 eV below the conduction-band bottom. (+1/0) lies 3.31 eV above the valence-band top and 0.83 eV below the conduction-band bottom. No negative state was found to be stable in the gap.", "Counting from the valence-band top, the study from r²SCAN's energies, in HSE06's gap of 2.9 eV, has (+2/+1) at 1.45 eV; (+1/0) not settled. That puts (+2/+1) 1.40 eV below HSE06's conduction-band bottom.", "At a charge of +2, it has 6 O at 1.89 to 1.94 Å, where Sn had 6 O at 2.06 Å. At a charge of +1, with one unpaired electron and 81% of the atoms' spin on one Mo, it has 6 O at 1.94 to 1.98 Å, where Sn had 6 O at 2.06 Å. At a charge of 0, with two unpaired electrons and 83% of the atoms' spin on one Mo, it has 6 O at 2.01 to 2.05 Å, where Sn had 6 O at 2.06 Å.", "The defect's own relaxation in DD-RSH-CAM gained 0.04 eV at +2, 0.03 eV at +1 and 0.40 eV at 0.", "At a charge of +2 the defect can capture an electron from the conduction-band bottom, which frees 2.33 eV. The atoms then move, by 1.3 amu^½ Å in mass-weighted distance, and give 0.90 eV to phonons, so the emission peaks at 1.43 eV. Of that relaxation, 0.27 eV is the correction for the cell's size, mostly for the ions' polarisation beyond it. The motion and its forces are only those within the cell. By the forces that set off that motion, the phonons' mean energy is 84 meV, and so the Huang–Rhys factor is 11. That makes the band 0.65 eV wide at half its height in the cold, and 0.67 eV at 300 K. The two states' parabolas cross 0.57 eV up, which is the classical barrier to capture without light. Any error in DD-RSH-CAM's gap passes into these energies. Stiff modes rule the phonons' mean energy, so the Huang–Rhys factor is a lower bound. This isn't the light of a transition within Mo's own d or f shells, which wasn't calculated. This hybrid's light, as it's calculated here, wasn't checked against measurement.", "Where Mo has a partly filled d or f shell, its levels are less sure, since its starting structures and spins come from semilocal functionals, and a hybrid too can misplace such a shell. No run was made at a negative charge, since the search stops where PBEsol shows no level of the defect's own for more electrons, so such a state isn't ruled out.", "In our tests on oxides of Zn, Cd or main-group metals, DD-RSH-CAM's gap was usually wider than the measured one, in nine of them by 0.7 eV on average. So this gap may be too wide, and levels may lie nearer one edge or both than is given."]}, "run_times": ["HSE06 single point, with a search for lower states, in our DFT code (72 atoms): 282 s on 8 vCPUs (AMD EPYC).", "HSE06 relaxation, with a search for lower states, in our DFT code, 5 runs (72 atoms): 135 to 1,922 s each on 8 vCPUs (AMD EPYC).", "HSE06 band edges of the host in our DFT code (6 atoms): 7 s on 16 vCPUs (AMD EPYC).", "HSE06 relaxation of the host's own cell in our DFT code (6 atoms): 16 s on 8 vCPUs (AMD EPYC).", "HSE06 band edges of the host in our DFT code (6 atoms): 15 s on 8 vCPUs (AMD EPYC).", "DD-RSH-CAM single point, with a search for lower states, in our DFT code (72 atoms): 334 s on 8 vCPUs (AMD EPYC).", "DD-RSH-CAM relaxation, with a search for lower states, in our DFT code, 5 runs (72 atoms): 217 to 3,315 s each on 8 vCPUs (AMD EPYC, Intel Xeon).", "DD-RSH-CAM band edges of the host in our DFT code (6 atoms): 11 s on 16 vCPUs (AMD EPYC).", "DD-RSH-CAM relaxation of the host's own cell in our DFT code (6 atoms): 16 s on 8 vCPUs (AMD EPYC).", "DD-RSH-CAM band edges of the host in our DFT code (6 atoms): 15 s on 8 vCPUs (AMD EPYC).", "HSE06 single point, with a search for lower states, in our DFT code (72 atoms): 15 s on one H200.", "DD-RSH-CAM single point, with a search for lower states, in our DFT code (72 atoms): 26 s on one H200.", "HSE06 single point of a reference in our DFT code, 2 runs (1 to 2 atoms): 21 to 22 s each on 8 vCPUs (AMD EPYC).", "r²SCAN single point, with a search for lower states, in our DFT code, 3 runs (72 atoms): 32 to 154 s each on 8 vCPUs (AMD EPYC, Intel Xeon).", "r²SCAN single point of a reference in our DFT code, 2 runs (1 to 2 atoms): 3 to 4 s each on 8 vCPUs (AMD EPYC).", "G₀W₀ of the host in our DFT code (6 atoms): 6 s on 16 vCPUs (AMD EPYC).", "G₀W₀ of a doped supercell in our DFT code (72 atoms): 74 s on 16 vCPUs (AMD EPYC)."]}